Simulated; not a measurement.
{"material": "amorphous SiO₂/largely crystalline HfO₂ with an oxide layer of 75% Ge and 25% Sr", "family": "dipole layers between amorphous silica and largely crystalline hafnia", "design": {"dopant": "Ge", "codopant": "Sr", "share": 25}, "added_cations_1e14_per_cm2": {"Ge": 5.44, "Sr": 1.81}, "method": "Learned potentials made this structure. NEP89 quenched the two films, and PET-MAD relaxed them, and then, with every mass set to 25 u, melted the middle of the stack at 5000 K, held it at 3200 K for 4.5 ps, cooled it to 1400 K in 9 ps and then to 100 K, and relaxed it. r²SCAN at 500 eV (PAW, Γ point, dipole correction) then relaxed it for up to 12 steps, towards 0.12 eV/Å. Atoms tagged 0 stayed where the potentials put them, and those tagged 2 moved as one body. The undoped stacks' and crystalline oxides' values were calculated beforehand in the DFT code, with the same PAW files. A threshold shift is the vacuum step of a blank, which is the same stack with a layer of HfO₂, less this stack's.", "check_against_measurements": "This method missed its check: for six elements, differences between mean shifts were 0.32 V off, where 0.25 was allowed and predicting no change gives 0.44. That supports a large change's direction, and not its size. The other quantities are unchecked. No measured shift was compared for Ge. Measured with Sr alone, in other stacks: the most negative of five caps of unknown dose (Kirsch et al., Applied Physics Letters, 2008), whose shifts were 0.25 to 0.6 V in size (Sivasubramani et al., VLSI Symposium 2007).", "limits": "There is no silicon channel, gate metal or fixed charge, and the layer was put at the interface by hand. The potentials have no explicit long-range electrostatics. PET-MAD's energies favour large dipoles more than r²SCAN's do, so it probably exaggerates differences between layers. The slab's free faces can set its gap. The melt's height is fixed by an assumed volume for each oxide, which the added thickness mostly repeats.", "note": "This is one small glass. Its step scatters from glass to glass by 0.6 to 1.2 V, depending on the layer, so only the mean of many is a prediction. A state's shares are as the DFT code divides it among the atoms, and another division would give other shares.", "zero_of_the_shifts": "The blank only adds HfO₂ to HfO₂, which should shift nothing, yet its vacuum step lies 0.26 ± 0.05 V from that of the stack with no layer, for an unknown cause. So the zero of these shifts is unsure by about that much, and those from the blank were mostly more negative than the measured ones.", "threshold_shift_of_all_cells_V": {"mean": -0.5, "standard_error": 0.07, "cells": 128, "mean_from_the_stack_with_no_layer": -0.235}, "r2SCAN": {"vacuum_step_hafnia_less_silica_eV": 0.112, "slab_gap_eV": 3.533, "highest_filled_state_shares": {"Si": 0.0, "O": 0.96, "Hf": 0.04, "Ge": 0.0, "Sr": 0.0}, "lowest_empty_state_shares": {"Si": 0.02, "O": 0.57, "Hf": 0.22, "Ge": 0.19, "Sr": 0.01}, "threshold_shift_V": -1.638, "largest_force_left_eV_per_angstrom": 0.057, "dopants": {"Ge": {"effective_coordination_number": 3.95, "oxygen_bond_angstrom": 1.753, "share_of_its_oxygens_on_Si": 0.23, "share_of_its_oxygens_on_Hf": 0.73}, "Sr": {"effective_coordination_number": 6.02, "oxygen_bond_angstrom": 2.567, "share_of_its_oxygens_on_Si": 0.42, "share_of_its_oxygens_on_Hf": 0.67}}, "Si_O_Si_bridges": 42, "oxygens_on_one_Si": 12, "O_O_bonds": 0}, "structure_from_the_learned_potentials": {"cell_angstrom": [10.5, 10.5, 29.0], "elements": "Si Si O O Si O Si O Si Si O O O O O O Si O O Si O O Si O O O O O Si O O O O Si O O Si Si O O Si O Si Si O O Si Si O O O O O O Si O O O O O O O Si O O Si O Si Si O O Si O O O Hf Hf O Hf Hf O Hf Hf O O O O O O Hf O O O O O O O O O Hf Hf O O O Hf Hf O O O Hf O O O O Hf O Hf O O Hf Hf O Hf Hf Hf Hf O O O O O Hf O Hf O O O O O Hf O O O Hf O O O O O O O Ge O O O O O Ge Ge O Ge Sr O Ge Ge Sr", "tags": "1010111100011110001000011011000000011001111000111010100111000110000100011122122211121221221112212221211211121222212111221211212111222211212111221111111111111111111111", "positions_angstrom": [[0.516, 4.209, 11.495], [3.743, 7.962, 6.141], [3.46, 7.076, 15.036], [6.683, 7.696, 8.036], [9.77, 7.019, 12.284], [1.212, 7.754, 9.501], [5.865, 8.404, 11.045], [2.713, 5.624, 9.18], [7.82, 4.75, 7.194], [2.595, 2.684, 7.47], [5.491, 1.182, 6.307], [4.337, 4.94, 15.898], [6.835, 7.99, 15.1], [4.013, 9.983, 15.877], [6.349, 9.615, 10.056], [7.615, 5.301, 8.712], [2.109, 6.927, 8.45], [10.08, 1.79, 8.307], [6.107, 6.93, 10.409], [6.416, 6.373, 8.92], [4.412, 10.348, 8.269], [3.906, 3.559, 7.79], [4.159, 0.345, 6.733], [9.009, 10.387, 14.66], [6.539, 8.395, 12.508], [9.396, 4.462, 7.031], [5.663, 2.825, 15.427], [4.539, 0.856, 10.671], [6.806, 7.455, 6.424], [1.114, 6.364, 7.318], [6.284, 1.548, 8.804], [2.072, 2.208, 8.907], [2.573, 7.153, 5.289], [4.028, 4.717, 8.911], [5.128, 5.672, 8.258], [0.109, 3.9, 9.939], [10.168, 8.285, 9.579], [6.64, 1.864, 7.238], [7.368, 5.939, 6.169], [3.61, 5.348, 12.81], [3.726, 10.296, 11.562], [8.409, 6.739, 13.183], [0.669, 0.113, 11.236], [9.496, 8.738, 6.496], [3.752, 9.564, 5.841], [1.523, 3.654, 6.797], [5.316, 3.807, 16.625], [0.543, 2.414, 9.42], [4.347, 4.133, 10.445], [0.493, 5.216, 5.101], [0.426, 0.116, 12.818], [6.892, 3.44, 6.961], [2.194, 10.096, 11.098], [9.544, 8.254, 8.057], [1.056, 6.641, 5.726], [9.342, 7.503, 10.752], [10.252, 9.774, 10.215], [0.438, 1.611, 10.79], [3.296, 7.754, 7.705], [2.926, 1.389, 6.58], [8.011, 1.134, 6.841], [4.286, 8.754, 11.329], [3.634, 3.935, 11.943], [10.473, 7.84, 5.544], [5.292, 7.533, 5.808], [9.605, 1.288, 6.813], [10.063, 10.273, 6.431], [5.443, 0.329, 9.43], [0.107, 3.94, 6.093], [7.954, 8.522, 5.954], [10.096, 2.412, 5.704], [6.95, 7.295, 13.64], [6.606, 4.619, 17.264], [5.766, 9.453, 20.229], [1.848, 4.047, 22.082], [8.568, 0.546, 23.464], [3.0, 6.499, 17.082], [4.567, 7.552, 21.888], [3.321, 0.548, 23.473], [5.982, 2.298, 22.363], [0.229, 2.152, 15.054], [2.447, 0.158, 17.041], [8.552, 3.999, 16.867], [9.819, 4.051, 21.878], [1.098, 9.59, 18.01], [9.818, 0.549, 21.882], [4.617, 2.302, 23.84], [2.594, 4.711, 17.754], [4.567, 0.552, 21.886], [0.735, 5.798, 22.364], [10.393, 3.915, 17.719], [6.816, 7.747, 18.727], [7.852, 9.639, 16.868], [9.816, 7.55, 21.879], [1.848, 7.55, 22.083], [9.286, 8.178, 18.938], [9.866, 2.301, 23.838], [7.426, 9.299, 23.887], [7.425, 5.794, 23.893], [4.457, 1.476, 14.547], [5.982, 9.298, 22.366], [9.045, 4.484, 14.999], [4.668, 7.725, 17.494], [2.175, 2.299, 23.899], [0.909, 7.712, 19.15], [7.69, 9.702, 18.903], [6.23, 0.288, 15.058], [2.176, 9.299, 23.898], [0.885, 9.32, 20.352], [3.32, 7.549, 23.475], [7.097, 0.548, 22.072], [4.567, 4.056, 21.888], [1.847, 0.549, 22.085], [8.158, 3.295, 18.927], [0.735, 2.298, 22.367], [0.505, 2.465, 20.238], [5.715, 9.118, 16.425], [8.175, 5.497, 19.965], [9.867, 9.295, 23.838], [8.571, 7.545, 23.465], [9.902, 4.131, 19.768], [7.424, 2.296, 23.887], [0.463, 0.582, 19.452], [4.872, 7.503, 19.65], [0.734, 9.298, 22.367], [1.652, 3.351, 16.78], [7.098, 4.049, 22.073], [5.962, 0.07, 18.102], [4.193, 2.799, 12.959], [3.403, 0.303, 18.965], [7.094, 7.546, 22.08], [3.32, 4.048, 23.474], [9.866, 5.796, 23.835], [8.57, 4.046, 23.463], [0.458, 5.852, 20.021], [2.936, 7.23, 19.165], [4.617, 5.799, 23.85], [1.338, 4.46, 15.074], [2.174, 5.799, 23.894], [6.294, 3.903, 19.336], [1.277, 1.618, 17.802], [9.069, 0.504, 19.111], [4.619, 9.301, 23.844], [5.98, 5.796, 22.371], [5.533, 5.71, 20.053], [8.214, 2.07, 16.418], [3.796, 0.091, 13.135], [0.195, 5.72, 11.929], [1.251, 10.039, 15.352], [1.17, 7.165, 17.147], [3.005, 1.946, 15.859], [10.439, 3.766, 14.293], [10.187, 3.36, 12.628], [0.124, 7.913, 13.284], [4.847, 3.211, 18.047], [2.055, 3.759, 11.633], [5.996, 5.986, 13.729], [8.267, 6.733, 18.781], [0.128, 0.515, 14.471], [8.754, 6.098, 17.245], [7.811, 0.583, 15.743], [2.333, 8.596, 13.609], [5.816, 2.047, 20.171], [4.96, 0.555, 19.652], [4.372, 5.776, 14.305], [9.646, 7.843, 15.714]]}, "structure_after_r2SCAN": {"cell_angstrom": [10.5, 10.5, 29.0], "elements": "Si Si O O Si O Si O Si Si O O O O O O Si O O Si O O Si O O O O O Si O O O O Si O O Si Si O O Si O Si Si O O Si Si O O O O O O Si O O O O O O O Si O O Si O Si Si O O Si O O O Hf Hf O Hf Hf O Hf Hf O O O O O O Hf O O O O O O O O O Hf Hf O O O Hf Hf O O O Hf O O O O Hf O Hf O O Hf Hf O Hf Hf Hf Hf O O O O O Hf O Hf O O O O O Hf O O O Hf O O O O O O O Ge O O O O O Ge Ge O Ge Sr O Ge Ge Sr", "tags": "1010111100011110001000011011000000011001111000111010100111000110000100011122122211121221221112212221211211121222212111221211212111222211212111221111111111111111111111", "positions_angstrom": [[0.537, 4.259, 11.394], [3.743, 7.962, 6.141], [3.488, 7.052, 14.906], [6.683, 7.696, 8.036], [9.757, 7.0, 12.213], [1.213, 7.756, 9.496], [5.857, 8.406, 11.017], [2.716, 5.626, 9.178], [7.82, 4.75, 7.194], [2.595, 2.684, 7.47], [5.491, 1.182, 6.307], [4.304, 4.872, 15.744], [6.838, 7.885, 15.006], [4.008, 9.974, 15.69], [6.371, 9.603, 10.026], [7.615, 5.301, 8.712], [2.109, 6.927, 8.45], [10.08, 1.79, 8.307], [6.093, 6.924, 10.399], [6.416, 6.373, 8.92], [4.412, 10.348, 8.269], [3.906, 3.559, 7.79], [4.159, 0.345, 6.733], [8.991, 10.364, 14.4], [6.536, 8.377, 12.47], [9.396, 4.462, 7.031], [5.656, 2.746, 15.314], [4.587, 0.864, 10.663], [6.806, 7.455, 6.424], [1.114, 6.364, 7.318], [6.284, 1.548, 8.804], [2.072, 2.208, 8.907], [2.573, 7.153, 5.289], [4.028, 4.717, 8.911], [5.128, 5.672, 8.258], [0.132, 3.947, 9.838], [10.168, 8.283, 9.559], [6.64, 1.864, 7.238], [7.368, 5.939, 6.169], [3.577, 5.336, 12.703], [3.686, 10.302, 11.46], [8.39, 6.646, 13.048], [0.697, 0.126, 11.106], [9.496, 8.738, 6.496], [3.752, 9.564, 5.841], [1.523, 3.654, 6.797], [5.277, 3.745, 16.485], [0.542, 2.439, 9.4], [4.37, 4.108, 10.404], [0.493, 5.216, 5.101], [0.573, 0.018, 12.69], [6.892, 3.44, 6.961], [2.215, 10.159, 10.821], [9.544, 8.254, 8.057], [1.056, 6.641, 5.726], [9.313, 7.501, 10.696], [10.232, 9.786, 10.141], [0.384, 1.635, 10.76], [3.296, 7.754, 7.705], [2.926, 1.389, 6.58], [8.011, 1.134, 6.841], [4.272, 8.761, 11.259], [3.623, 3.907, 11.878], [10.473, 7.84, 5.544], [5.292, 7.533, 5.808], [9.605, 1.288, 6.813], [10.063, 10.273, 6.431], [5.461, 0.32, 9.421], [0.107, 3.94, 6.093], [7.954, 8.522, 5.954], [10.096, 2.412, 5.704], [6.952, 7.216, 13.544], [6.561, 4.575, 17.106], [5.732, 9.409, 20.004], [1.767, 3.998, 21.854], [8.487, 0.497, 23.236], [2.948, 6.437, 16.926], [4.485, 7.503, 21.66], [3.24, 0.5, 23.245], [5.901, 2.249, 22.135], [0.256, 2.104, 14.83], [2.427, 0.105, 16.874], [8.49, 3.924, 16.679], [9.738, 4.002, 21.65], [1.096, 9.513, 17.823], [9.736, 0.5, 21.653], [4.536, 2.253, 23.612], [2.548, 4.637, 17.574], [4.486, 0.503, 21.658], [0.654, 5.75, 22.135], [10.336, 3.85, 17.502], [6.751, 7.706, 18.448], [7.845, 9.613, 16.66], [9.735, 7.501, 21.65], [1.766, 7.502, 21.855], [9.236, 8.105, 18.683], [9.784, 2.252, 23.61], [7.344, 9.25, 23.659], [7.344, 5.745, 23.664], [4.44, 1.406, 14.435], [5.901, 9.25, 22.137], [8.962, 4.377, 14.806], [4.571, 7.736, 17.32], [2.093, 2.25, 23.671], [0.869, 7.641, 18.974], [7.67, 9.647, 18.691], [6.219, 0.209, 14.822], [2.094, 9.25, 23.67], [0.809, 9.257, 20.133], [3.238, 7.5, 23.247], [7.016, 0.499, 21.844], [4.486, 4.007, 21.66], [1.766, 0.5, 21.857], [8.118, 3.219, 18.734], [0.653, 2.249, 22.139], [0.45, 2.412, 20.015], [5.685, 9.068, 16.267], [8.093, 5.442, 19.709], [9.785, 9.246, 23.61], [8.49, 7.496, 23.236], [9.851, 4.061, 19.55], [7.343, 2.247, 23.658], [0.433, 0.528, 19.245], [4.818, 7.466, 19.451], [0.652, 9.249, 22.138], [1.608, 3.294, 16.593], [7.016, 4.0, 21.845], [5.934, 0.025, 17.88], [4.183, 2.773, 12.874], [3.377, 0.253, 18.764], [7.013, 7.498, 21.852], [3.238, 3.999, 23.246], [9.785, 5.747, 23.607], [8.489, 3.997, 23.234], [0.389, 5.79, 19.814], [2.882, 7.136, 18.979], [4.536, 5.75, 23.622], [1.288, 4.441, 14.9], [2.093, 5.75, 23.666], [6.273, 3.874, 19.179], [1.232, 1.555, 17.603], [9.049, 0.434, 18.874], [4.538, 9.252, 23.616], [5.899, 5.747, 22.143], [5.482, 5.685, 19.846], [8.226, 1.992, 16.197], [3.642, 0.079, 13.026], [0.276, 5.782, 11.821], [1.201, 9.968, 15.22], [1.127, 7.089, 16.965], [2.979, 1.903, 15.702], [10.393, 3.73, 14.135], [10.123, 3.429, 12.454], [0.064, 7.909, 13.231], [4.802, 3.168, 17.906], [2.048, 3.73, 11.541], [5.987, 5.915, 13.578], [8.192, 6.672, 18.517], [0.128, 0.457, 14.3], [8.717, 6.028, 17.001], [7.791, 0.522, 15.51], [2.305, 8.523, 13.497], [5.796, 1.988, 19.96], [4.939, 0.511, 19.431], [4.373, 5.734, 14.183], [9.652, 7.879, 15.637]]}, "run_times": ["melt and quench of 2 cells with the learned potential PET-MAD, 64 runs (166 atoms): 2,012 to 7,295 s each on 4 vCPUs (AMD EPYC, Intel Xeon).", "r²SCAN relaxation, 128 runs (166 atoms): 103 to 1,021 s each on 16 vCPUs (AMD EPYC, Intel Xeon).", "HSE06 single point, 4 runs (166 atoms): 735 to 802 s each on 16 vCPUs (AMD EPYC, Intel Xeon)."]}